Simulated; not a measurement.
{"formula": "Ni12IrCu3", "space_group": "P4/mmm", "property": "electric field gradients and quadrupole couplings", "method": {"name": "r²SCAN", "program": "our DFT code", "known_error": "These runs use our DFT code's usual PAW data, as the ground state did."}, "notes": ["The gradients are for atoms at rest. Vzz is the tensor's principal value of largest size. A coupling is the size of eQVzz/h, for the isotope's tabulated quadrupole moment Q (Stone, IAEA, INDC(NDS)-0833, 2021). A site's number counts its element's sites in the structure's order.", "Spin–orbit coupling is left out, which can move the gradients at and beside Ir. In our tests it moved some heavy elements' by next to nothing, and Bi's in Bi₂Se₃ by over half.", "The gradients are those of the magnetic state, whose order, uneven filling of the orbitals or slight distortion can give a site a gradient or an asymmetry that the structure's symmetry forbids. Where it makes a site's atoms differ, the largest is given. An NQR line leaves out the hyperfine field of that order, which would split it.", "The remaining notes are on the crystal's structure and ground state.", "The magnetic orders were compared without spin–orbit coupling, which is strong on Ir, and can change which is lowest.", "r²SCAN can give a metal moments that are too large, or that the real one lacks, and can choose the wrong order."], "values": {"sites": {"Ni1": {"Vzz_1e21_V_per_m2": 0.6, "asymmetry": 0.0, "isotope": "61Ni", "quadrupole_coupling_size_MHz": 2.36, "highest_NQR_line_MHz": 1.18}, "Ni2": {"Vzz_1e21_V_per_m2": 1.2, "asymmetry": 0.0, "isotope": "61Ni", "quadrupole_coupling_size_MHz": 4.71, "highest_NQR_line_MHz": 2.35}, "Ni3": {"Vzz_1e21_V_per_m2": 2.14, "asymmetry": 0.0, "isotope": "61Ni", "quadrupole_coupling_size_MHz": 8.39, "highest_NQR_line_MHz": 4.19}, "Ni4": {"Vzz_1e21_V_per_m2": 1.33, "asymmetry": 0.07, "isotope": "61Ni", "quadrupole_coupling_size_MHz": 5.22, "highest_NQR_line_MHz": 2.61}, "Ni5": {"Vzz_1e21_V_per_m2": 1.89, "asymmetry": 0.4, "isotope": "61Ni", "quadrupole_coupling_size_MHz": 7.42, "highest_NQR_line_MHz": 3.81}, "Ir": {"Vzz_1e21_V_per_m2": -2.47, "asymmetry": 0.0, "Vzz_axis": "along c", "isotope": "191Ir", "quadrupole_coupling_size_MHz": 48.7, "highest_NQR_line_MHz": 24.4}, "Cu1": {"Vzz_1e21_V_per_m2": 0.05, "asymmetry": 0.0, "isotope": "63Cu", "quadrupole_coupling_size_MHz": 0.29, "highest_NQR_line_MHz": 0.145}, "Cu2": {"Vzz_1e21_V_per_m2": 0.59, "asymmetry": 0.0, "isotope": "63Cu", "quadrupole_coupling_size_MHz": 3.11, "highest_NQR_line_MHz": 1.56}}}, "structure": {"cell": {"a": 3.533, "c": 14.015}, "sites": [["Ni", "1a", 0, 0, 0], ["Ni", "1b", 0, 0, 0.5], ["Ni", "2g", 0, 0, 0.2532], ["Ni", "4i", 0, 0.5, 0.1293], ["Ni", "4i", 0, 0.5, 0.3769], ["Ir", "1c", 0.5, 0.5, 0], ["Cu", "1d", 0.5, 0.5, 0.5], ["Cu", "2h", 0.5, 0.5, 0.2545]], "relaxed_in": "r²SCAN", "starting_structure": "a calculated one from the Alexandria database"}, "ground_state": {"method": "r²SCAN", "program": "our DFT code", "energy_above_hull_meV_per_atom": 42, "magnetic_order": "ferromagnetic"}, "notes_on_the_results": {"notes": ["By Löwdin's projections in our DFT code, Ir's d orbitals hold 8.10 electrons, and dxy + dx²−y² − (dxz + dyz)/2 − dz² is +0.01, with z along the axis of Vzz. These counts move charge from anions to cations, so they compare only between sites with like neighbours, and to about 0.03 electron. A positive imbalance makes Vzz more positive, but uneven p orbitals, which aren't counted, often outweigh it.", "The gradient at Ir is less sure than the known error says.", "The gradient at Ni1, Ni2, Ni3, Ni4 and Ni5 is less sure than the known error says. In our repeats of gradients over 0.3 × 10²¹ V/m² that passed our other checks, our DFT code's and VASP's sizes differed by over a quarter at 17 of 48 sites of Ni, against 4% of the sites of most other elements.", "At Ni1, Ni2, Ni3, Ni4, Ni5, Cu1 and Cu2, a coarser mesh of k-points may change the gradient by up to a quarter, or by 0.04 × 10²¹ V/m² where it is small."]}, "run_times": {"this_property": ["Our DFT code, r²SCAN single point with electric field gradients (16 atoms, 1,014 k-points, spin-polarised): 74 s on 16 vCPUs (Intel Xeon).", "Our DFT code, r²SCAN single point with electric field gradients on a coarser k-mesh as a check (16 atoms, 512 k-points, spin-polarised): 6.3 min on 4 vCPUs (Intel Xeon).", "Our DFT code, r²SCAN single point (16 atoms, 1,176 k-points, spin-polarised): 57 s on 16 vCPUs (AMD EPYC).", "Together these used 60 vCPU-minutes."]}}